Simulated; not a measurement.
{"formula": "La10Sn3As3", "space_group": "P-62m", "property": "electric field gradients and quadrupole couplings", "method": {"name": "r²SCAN", "program": "dft", "known_error": "In our tests on 74 crystals, none a known magnet or with a U, 83 quadrupole couplings lay typically 10% from the measured ones, but small ones can be far off, and in four salts with nearly degenerate d orbitals Fe's Mössbauer splittings were mostly 1.6 to 3 times too large."}, "notes": ["The gradients are for atoms at rest. Vzz is the tensor's principal value of largest size. A coupling is the size of eQVzz/h, for the isotope's tabulated quadrupole moment Q (Stone, IAEA, INDC(NDS)-0833, 2021). A site's number counts its element's sites in the structure's order.", "Spin–orbit coupling is left out, which can move the gradients at and beside Sn. In our tests it moved some heavy elements' by next to nothing, and Bi's in Bi₂Se₃ by over half.", "At La1, La2, La3 and Sn, a coarser mesh of k-points may change the gradient by up to a quarter, or by 0.04 × 10²¹ V/m² where it is small.", "The gradients are those of the magnetic state, whose order, uneven filling of the orbitals or slight distortion can give a site a gradient or an asymmetry that the structure's symmetry forbids. Where it makes a site's atoms differ, the largest is given. An NQR line leaves out the hyperfine field of that order, which would split it."], "caution": "Some of these results are doubtful; see the notes after them.", "structure": {"cell": {"a": 9.319, "c": 6.742}, "sites": [["La", "3f", 0.2545, 0, 0], ["La", "3g", 0.7504, 0, 0.5], ["La", "4h", "1/3", "2/3", 0.272], ["Sn", "3f", 0.6116, 0, 0], ["As", "3g", 0.3763, 0, 0.5]], "relaxed_in": "r²SCAN", "starting_structure": "a guess, made by putting other elements into a known structure and scaling its cell"}, "values": {"sites": {"La1": {"Vzz_1e21_V_per_m2": -10.3, "asymmetry": 0.49, "isotope": "139La", "quadrupole_coupling_size_MHz": 51.1, "highest_NQR_line_MHz": 10.7}, "La2": {"Vzz_1e21_V_per_m2": -9.02, "asymmetry": 0.61, "isotope": "139La", "quadrupole_coupling_size_MHz": 44.9, "highest_NQR_line_MHz": 9.24}, "La3": {"Vzz_1e21_V_per_m2": 13.1, "asymmetry": 0.0, "isotope": "139La", "quadrupole_coupling_size_MHz": 65.3, "highest_NQR_line_MHz": 14.0}, "Sn": {"Vzz_1e21_V_per_m2": 6.21, "asymmetry": 0.06}, "As": {"Vzz_1e21_V_per_m2": 4.43, "asymmetry": 0.88, "Vzz_axis": "along c", "isotope": "75As", "quadrupole_coupling_size_MHz": 33.3, "highest_NQR_line_MHz": 18.7}}}, "ground_state": {"method": "r²SCAN", "program": "dft", "energy_above_hull_meV_per_atom": 78, "magnetic_order": "ferromagnetic", "kind_of_order_is_decided_in_this_method": false}, "notes_on_the_results": {"notes": ["By Löwdin's projections, As's p orbital along the axis of Vzz holds 1.28 electrons, and the two across it 1.28 each on average. These counts move charge from anions to cations, so they compare only between sites with like neighbours, and to about 0.03 electron. In our tests an imbalance of under 0.2 electron followed the gradient poorly.", "Where the asymmetry is near 1, Vzz's sign and axis say little.", "The remaining notes are on the crystal's structure and ground state.", "The magnetic order is undecided, since the lowest states are too close to rank with confidence. DFT often gives a metal weak moments that the real one lacks, so this one's may not be real."]}, "run_times": {"this_property": ["r²SCAN single point with electric field gradients, 2 runs (16 atoms, spin-polarised): 2.5 min (216 k-points) and 3.1 min (490 k-points) on 16 vCPUs (Intel Xeon).", "r²SCAN single point (16 atoms, 216 k-points, spin-polarised): 3.0 min on 16 vCPUs (Intel Xeon).", "Together these used 2.3 vCPU-hours."]}}